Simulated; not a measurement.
{"formula": "PuMnRuSi2", "space_group": "I-4m2", "property": "Bader charges", "method": {"name": "r²SCAN, with Bader's analysis of the density", "program": "our DFT code", "known_error": "In our tests on over 100 crystals, our DFT code's and VASP's mean charges of an element differed by 0.01 e in the median, and by about 0.3 e at most, in perchlorates, where our DFT code's match a calculation with all the electrons."}, "notes": ["Sites are numbered by element in the order of the structure's list, and are given only where an element's atoms differ by 0.05 e or more.", "A range is over the atoms of one site, which the magnetic order or its distortion makes unlike.", "A Bader charge is not an oxidation state: in a salt it's usually smaller, and in an alloy it also counts how the atoms share the space.", "Our own script averages the atoms' charges, and gives any maximum of the density on a bond between two like atoms of a non-metal or metalloid to those atoms.", "Electrons between the atoms, as in an electride, count as an atom's unless the density has a maximum there.", "The values leave out spin–orbit coupling.", "The remaining notes are on the crystal's structure and ground state.", "A partly filled 5f shell has several states in r²SCAN, and a calculation can end in one that is up to 0.1 eV per atom above the lowest, with another gap and another ranking of the magnetic orders. In our tests, r²SCAN's volumes for metals with moments on plutonium ran from 6% too small to 10% too large.", "The ground state's moments on plutonium are the spins alone, without the orbital moments that spin–orbit coupling brings. The real moments on plutonium, and their order, may be quite different, and in many such metals they vanish.", "DFT can miss strong correlation in the 5f bands of plutonium, so the real states at the Fermi level may be quite different.", "r²SCAN can give a metal moments that are too large, or that the real one lacks, and can choose the wrong order."], "caution": "The crystal's structure or ground state is in some doubt; see the notes after the results.", "structure": {"cell": {"a": 3.97, "c": 10.531}, "sites": [["Pu", "2a", 0, 0, 0], ["Mn", "2c", 0, 0.5, 0.25], ["Ru", "2d", 0, 0.5, 0.75], ["Si", "4e", 0, 0, 0.3817]], "relaxed_in": "r²SCAN", "starting_structure": "a calculated one from the Alexandria database"}, "values": {"mean_charges_e": {"Pu": 1.38, "Mn": 0.44, "Ru": -0.97, "Si": -0.43}, "charges_of_unlike_sites_e": {"Si": {"from": -0.5, "to": -0.35}}, "mean_basin_volumes_Å3": {"Pu": 19.8, "Mn": 12.1, "Ru": 19.0, "Si": 16.0}}, "ground_state": {"method": "r²SCAN", "program": "our DFT code", "energy_above_hull_meV_per_atom": 0, "magnetic_order": "antiferromagnetic"}, "notes_on_the_results": {"notes": ["The remaining notes are on the crystal's structure and ground state.", "In its magnetic order, a distortion strains the crystal by up to 2.5% and shifts atoms by up to 0.05 Å, which is averaged out in the structure that is given.", "Spin–orbit coupling takes the ground state's density of states at the Fermi level from 0.64 to 1.06 per eV per atom. So large a change may come from a sharp peak, and is then unreliable."]}, "run_times": {"this_property": ["Our DFT code, r²SCAN single point with Bader charges (10 atoms, 600 k-points, spin-polarised): 60 s on 16 vCPUs (Intel Xeon)."]}}